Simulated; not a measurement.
{"material": "amorphous SiO₂/largely crystalline HfO₂ with an oxide layer of 50% Hg and 50% Zr", "family": "dipole layers between amorphous silica and largely crystalline hafnia", "design": {"dopant": "Zr", "codopant": "Hg", "share": 50}, "added_cations_1e14_per_cm2": {"Hg": 3.63, "Zr": 3.63}, "method": "Learned potentials made this structure. NEP89 quenched the two films, and PET-MAD relaxed them, and then, with every mass set to 25 u, melted the middle of the stack at 5000 K, held it at 3200 K for 4.5 ps, cooled it to 1400 K in 9 ps and then to 100 K, and relaxed it. r²SCAN at 500 eV (PAW, Γ point, dipole correction) then relaxed it for up to 12 steps, towards 0.12 eV/Å. Atoms tagged 0 stayed where the potentials put them, and those tagged 2 moved as one body. The undoped stacks' and crystalline oxides' values were calculated beforehand in the DFT code, with the same PAW files. A threshold shift is the vacuum step of a blank, which is the same stack with a layer of HfO₂, less this stack's.", "check_against_measurements": "This method missed its check: for six elements, differences between mean shifts were 0.32 V off, where 0.25 was allowed and predicting no change gives 0.44. That supports a large change's direction, and not its size. The other quantities are unchecked. No measured shift was compared for Hg. No measured shift was compared for Zr.", "limits": "There is no silicon channel, gate metal or fixed charge, and the layer was put at the interface by hand. The potentials have no explicit long-range electrostatics. PET-MAD's energies favour large dipoles more than r²SCAN's do, so it probably exaggerates differences between layers. The slab's free faces can set its gap. The melt's height is fixed by an assumed volume for each oxide, which the added thickness mostly repeats.", "note": "This is one small glass. Its step scatters from glass to glass by 0.6 to 1.2 V, depending on the layer, so only the mean of many is a prediction. A state's shares are as the DFT code divides it among the atoms, and another division would give other shares.", "zero_of_the_shifts": "The blank only adds HfO₂ to HfO₂, which should shift nothing, yet its vacuum step lies 0.26 ± 0.05 V from that of the stack with no layer, for an unknown cause. So the zero of these shifts is unsure by about that much, and those from the blank were mostly more negative than the measured ones.", "r2SCAN": {"vacuum_step_hafnia_less_silica_eV": -1.044, "slab_gap_eV": 2.773, "highest_filled_state_shares": {"O": 0.94, "Si": 0.0, "Hf": 0.05, "Hg": 0.0, "Zr": 0.0}, "lowest_empty_state_shares": {"O": 0.32, "Si": 0.01, "Hf": 0.03, "Hg": 0.62, "Zr": 0.02}, "threshold_shift_V": -0.449, "largest_force_left_eV_per_angstrom": 0.487, "dopants": {"Hg": {"effective_coordination_number": 2.19, "oxygen_bond_angstrom": 2.205, "share_of_its_oxygens_on_Si": 0.25, "share_of_its_oxygens_on_Hf": 0.62}, "Zr": {"effective_coordination_number": 4.85, "oxygen_bond_angstrom": 2.052, "share_of_its_oxygens_on_Si": 0.41, "share_of_its_oxygens_on_Hf": 0.65}}, "Si_O_Si_bridges": 44, "oxygens_on_one_Si": 8, "O_O_bonds": 1}, "HSE06_on_that_structure": {"vacuum_step_hafnia_less_silica_eV": -1.104, "slab_gap_eV": 3.877}, "structure_from_the_learned_potentials": {"cell_angstrom": [10.5, 10.5, 29.0], "elements": "O Si Si O O Si Si O O Si O O Si O O O O O Si O O O O O O O O O Si O O Si O O O Si Si O O O Si O O O Si O O Si O O Si Si Si O Si O O O O Si O O Si Si Si O Si Si O O O O Hf Hf O Hf Hf O O O Hf Hf O O O O O O O O O O Hf O O O Hf Hf Hf O O O O O O Hf O Hf O O O O O O O O O Hf Hf Hf O O O Hf O O O Hf O O Hf Hf Hf O O Hf O O Hf O O Hf O Hf O O O O O Hg O O O O O Zr Hg O Hg O Zr Zr Zr Hg", "tags": "10001011111010010011000010101010111011110000100001011100011010100010011012111211221212221212222112122111222112121122222121111112121121222211112211111111111111111111", "positions_angstrom": [[10.261, 0.1, 9.923], [2.773, 7.508, 6.04], [5.548, 6.995, 6.844], [3.584, 1.217, 7.785], [2.744, 2.099, 10.201], [3.217, 6.475, 8.55], [10.482, 4.909, 10.504], [3.16, 3.53, 12.568], [4.067, 10.351, 10.124], [4.366, 10.198, 11.746], [8.308, 2.519, 9.144], [2.497, 7.604, 7.639], [3.21, 3.472, 14.219], [8.548, 8.969, 5.882], [0.393, 4.509, 6.619], [0.442, 9.506, 12.427], [6.854, 7.806, 7.356], [10.115, 5.268, 8.982], [3.884, 1.281, 9.389], [4.228, 8.668, 12.206], [9.142, 8.653, 8.452], [6.147, 5.694, 6.082], [2.276, 0.732, 5.653], [8.913, 0.657, 7.419], [1.372, 4.148, 10.7], [10.33, 0.14, 5.275], [2.302, 4.604, 14.951], [8.212, 4.478, 7.326], [10.208, 0.167, 11.561], [4.796, 1.503, 5.502], [9.23, 4.101, 11.129], [2.027, 4.667, 6.572], [2.77, 6.697, 10.071], [8.606, 10.336, 11.963], [5.256, 2.122, 9.703], [0.05, 9.358, 8.873], [5.39, 3.736, 9.531], [3.343, 0.556, 12.627], [5.939, 0.069, 11.997], [2.015, 7.392, 12.374], [6.69, 4.342, 6.783], [7.545, 0.778, 5.159], [4.416, 7.71, 5.888], [2.776, 3.269, 6.163], [7.29, 0.555, 11.312], [5.593, 3.934, 7.925], [2.401, 5.958, 5.604], [9.656, 5.201, 7.434], [9.346, 6.672, 6.823], [7.536, 2.132, 11.593], [8.824, 0.057, 5.887], [2.826, 3.527, 10.987], [1.474, 7.287, 10.872], [0.934, 8.406, 9.835], [1.202, 10.078, 5.98], [2.55, 5.073, 8.06], [4.798, 6.534, 8.204], [0.161, 6.354, 11.177], [4.057, 4.338, 10.222], [6.364, 1.635, 5.916], [6.716, 4.271, 10.293], [6.475, 1.238, 7.498], [7.975, 3.277, 10.554], [3.366, 1.736, 6.27], [7.773, 1.135, 8.481], [0.888, 9.844, 7.57], [3.203, 7.994, 13.275], [8.456, 7.984, 7.148], [6.737, 3.186, 5.671], [2.442, 9.033, 14.31], [7.35, 0.188, 9.72], [1.851, 8.677, 5.387], [4.484, 3.379, 19.643], [4.592, 2.128, 23.415], [10.156, 7.764, 16.456], [8.078, 3.17, 19.56], [1.233, 8.828, 19.749], [2.84, 0.979, 23.84], [2.763, 7.148, 16.791], [5.21, 7.576, 17.964], [2.838, 10.045, 22.312], [6.344, 10.044, 22.31], [4.438, 5.034, 18.43], [4.591, 3.381, 21.834], [4.169, 9.871, 16.597], [6.343, 8.671, 23.78], [9.841, 8.67, 23.792], [8.102, 8.633, 21.829], [7.53, 4.197, 17.86], [2.839, 6.232, 23.841], [2.8, 2.144, 19.366], [4.591, 0.656, 22.025], [9.839, 4.79, 22.316], [8.091, 5.908, 22.021], [6.342, 0.979, 23.838], [2.908, 9.887, 20.226], [8.072, 0.211, 19.576], [4.591, 7.378, 23.412], [2.665, 6.025, 18.545], [1.083, 8.632, 21.829], [8.093, 3.383, 21.832], [9.766, 4.663, 19.702], [6.279, 9.849, 20.212], [7.273, 1.902, 15.705], [1.09, 0.659, 22.023], [2.838, 4.792, 22.319], [4.59, 5.906, 22.026], [0.9, 3.544, 16.004], [6.13, 7.026, 20.216], [6.342, 3.42, 23.787], [1.267, 4.597, 17.914], [8.093, 0.659, 22.02], [9.903, 9.802, 20.155], [7.71, 9.591, 17.996], [1.09, 3.381, 21.836], [2.837, 8.671, 23.78], [6.341, 6.23, 23.839], [8.093, 2.126, 23.414], [6.341, 4.792, 22.316], [6.362, 5.919, 18.591], [4.592, 8.631, 21.829], [1.394, 9.637, 17.931], [3.014, 7.456, 19.823], [8.135, 8.443, 16.558], [0.712, 7.017, 18.899], [9.802, 2.106, 20.092], [8.134, 6.816, 17.95], [8.092, 7.378, 23.412], [0.538, 2.212, 17.518], [9.837, 3.418, 23.79], [9.344, 1.196, 16.27], [0.922, 3.051, 19.454], [1.088, 7.379, 23.413], [2.726, 4.527, 20.171], [9.838, 6.227, 23.841], [9.841, 10.04, 22.314], [9.841, 0.975, 23.841], [1.088, 5.907, 22.025], [4.884, 8.455, 19.785], [5.086, 2.619, 17.812], [6.339, 4.431, 20.137], [9.879, 5.847, 18.018], [2.841, 3.421, 23.791], [1.09, 2.125, 23.418], [0.643, 0.008, 15.448], [0.377, 1.443, 12.264], [2.271, 2.18, 14.722], [8.626, 10.001, 15.397], [9.96, 5.011, 16.143], [9.194, 8.515, 13.485], [4.698, 3.363, 14.836], [8.488, 1.556, 18.074], [6.766, 1.802, 19.978], [4.026, 6.955, 14.145], [9.962, 2.576, 15.066], [6.078, 3.464, 16.364], [3.352, 0.648, 18.027], [6.474, 8.215, 15.507], [5.853, 0.401, 16.018], [5.92, 5.549, 16.312], [1.411, 8.721, 16.232], [4.839, 7.176, 15.96], [1.599, 0.504, 13.693], [9.367, 6.17, 14.483]]}, "structure_after_r2SCAN": {"cell_angstrom": [10.5, 10.5, 29.0], "elements": "O Si Si O O Si Si O O Si O O Si O O O O O Si O O O O O O O O O Si O O Si O O O Si Si O O O Si O O O Si O O Si O O Si Si Si O Si O O O O Si O O Si Si Si O Si Si O O O O Hf Hf O Hf Hf O O O Hf Hf O O O O O O O O O O Hf O O O Hf Hf Hf O O O O O O Hf O Hf O O O O O O O O O Hf Hf Hf O O O Hf O O O Hf O O Hf Hf Hf O O Hf O O Hf O O Hf O Hf O O O O O Hg O O O O O Zr Hg O Hg O Zr Zr Zr Hg", "tags": "10001011111010010011000010101010111011110000100001011100011010100010011012111211221212221212222112122111222112121122222121111112121121222211112211111111111111111111", "positions_angstrom": [[10.276, 0.111, 9.899], [2.773, 7.508, 6.04], [5.548, 6.995, 6.844], [3.584, 1.217, 7.785], [2.738, 2.088, 10.161], [3.217, 6.475, 8.55], [10.474, 4.894, 10.496], [3.222, 3.487, 12.501], [4.113, 10.339, 10.061], [4.419, 10.149, 11.665], [8.308, 2.513, 9.155], [2.497, 7.604, 7.639], [3.325, 3.388, 14.128], [8.548, 8.969, 5.882], [0.393, 4.509, 6.619], [0.481, 9.473, 12.373], [6.854, 7.806, 7.356], [10.115, 5.268, 8.982], [3.901, 1.283, 9.369], [4.224, 8.603, 12.043], [9.142, 8.653, 8.452], [6.147, 5.694, 6.082], [2.276, 0.732, 5.653], [8.913, 0.657, 7.419], [1.367, 4.143, 10.71], [10.33, 0.14, 5.275], [2.454, 4.517, 14.905], [8.212, 4.478, 7.326], [10.25, 0.155, 11.531], [4.796, 1.503, 5.502], [9.229, 4.087, 11.137], [2.027, 4.667, 6.572], [2.763, 6.687, 10.067], [8.651, 10.328, 11.936], [5.264, 2.124, 9.712], [0.05, 9.358, 8.873], [5.393, 3.736, 9.524], [3.42, 0.521, 12.556], [5.985, -0.007, 11.976], [2.012, 7.298, 12.36], [6.69, 4.342, 6.783], [7.545, 0.778, 5.159], [4.416, 7.71, 5.888], [2.776, 3.269, 6.163], [7.321, 0.53, 11.298], [5.593, 3.934, 7.925], [2.401, 5.958, 5.604], [9.656, 5.201, 7.434], [9.346, 6.672, 6.823], [7.537, 2.11, 11.6], [8.824, 0.057, 5.887], [2.828, 3.515, 10.936], [1.46, 7.266, 10.854], [0.928, 8.394, 9.829], [1.202, 10.078, 5.98], [2.55, 5.073, 8.06], [4.798, 6.534, 8.204], [0.14, 6.346, 11.159], [4.047, 4.341, 10.178], [6.364, 1.635, 5.916], [6.714, 4.26, 10.306], [6.475, 1.238, 7.498], [7.971, 3.266, 10.561], [3.366, 1.736, 6.27], [7.773, 1.135, 8.481], [0.888, 9.844, 7.57], [3.262, 7.916, 13.151], [8.456, 7.984, 7.148], [6.737, 3.186, 5.671], [2.538, 8.969, 14.191], [7.361, 0.174, 9.71], [1.851, 8.677, 5.387], [4.506, 3.371, 19.425], [4.607, 1.959, 23.213], [10.212, 7.648, 16.094], [8.023, 3.225, 19.48], [1.23, 8.654, 19.546], [2.856, 0.811, 23.638], [2.864, 7.09, 16.599], [5.302, 7.646, 17.78], [2.854, 9.877, 22.11], [6.36, 9.875, 22.108], [4.462, 5.087, 18.304], [4.607, 3.212, 21.632], [4.249, 9.81, 16.306], [6.359, 8.502, 23.578], [9.857, 8.501, 23.59], [8.118, 8.464, 21.627], [7.723, 4.309, 17.776], [2.855, 6.063, 23.639], [2.924, 2.025, 19.112], [4.607, 0.488, 21.823], [9.854, 4.621, 22.114], [8.107, 5.74, 21.819], [6.358, 0.81, 23.636], [2.943, 9.719, 20.003], [8.081, 0.052, 19.453], [4.606, 7.21, 23.21], [2.636, 5.946, 18.279], [1.099, 8.464, 21.627], [8.109, 3.214, 21.63], [9.872, 4.417, 19.58], [6.342, 9.686, 19.946], [7.48, 1.815, 15.926], [1.106, 0.491, 21.821], [2.854, 4.623, 22.117], [4.606, 5.737, 21.824], [0.987, 3.421, 15.826], [6.075, 6.956, 20.055], [6.358, 3.252, 23.585], [1.291, 4.457, 17.716], [8.109, 0.491, 21.818], [9.913, 9.643, 19.977], [8.215, 9.902, 17.579], [1.106, 3.212, 21.634], [2.853, 8.503, 23.578], [6.357, 6.062, 23.637], [8.109, 1.958, 23.212], [6.357, 4.624, 22.114], [6.395, 5.974, 18.431], [4.608, 8.462, 21.627], [1.42, 9.482, 17.748], [2.978, 7.295, 19.615], [8.302, 8.44, 16.29], [0.666, 6.871, 18.625], [9.767, 1.76, 19.555], [8.206, 6.904, 17.799], [8.108, 7.21, 23.21], [0.792, 2.052, 17.326], [9.852, 3.25, 23.588], [9.564, 0.956, 16.116], [1.132, 3.008, 19.198], [1.103, 7.211, 23.211], [2.682, 4.364, 19.924], [9.854, 6.058, 23.639], [9.857, 9.872, 22.112], [9.857, 0.807, 23.639], [1.104, 5.738, 21.823], [4.786, 8.405, 19.597], [5.188, 2.726, 17.612], [6.337, 4.352, 19.948], [9.774, 5.642, 17.813], [2.857, 3.252, 23.589], [1.106, 1.957, 23.216], [0.783, -0.08, 15.358], [0.454, 1.422, 12.214], [2.385, 2.105, 14.634], [8.784, 9.929, 15.041], [9.994, 4.867, 15.948], [9.113, 8.303, 13.133], [4.846, 3.247, 14.67], [8.997, 1.766, 18.258], [6.86, 1.671, 19.626], [4.138, 6.892, 13.992], [10.069, 2.362, 14.929], [6.2, 3.461, 16.165], [3.392, 0.538, 17.736], [6.59, 8.223, 15.344], [5.97, 0.375, 15.936], [6.003, 5.529, 16.17], [1.478, 8.575, 16.033], [4.955, 7.203, 15.789], [1.679, 0.437, 13.574], [9.281, 5.976, 14.23]]}, "run_times": ["melt and quench of 2 cells with the learned potential PET-MAD, 64 runs (164 atoms): 2,432 to 6,068 s each on 4 vCPUs (AMD EPYC, Intel Xeon).", "r²SCAN relaxation, 117 runs (164 atoms): 139 to 2,108 s each on 16 vCPUs (AMD EPYC, Intel Xeon).", "HSE06 single point, 2 runs (164 atoms): 415 to 482 s each on 16 vCPUs (AMD EPYC)."]}